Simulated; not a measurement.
{"property": "XPS core-level shifts at a defect", "host": "crystalline InGaZnO₄, with Ga and Zn ordered in rows", "formula": "InGaZnO4", "space_group": "P2/m", "defect": "Hf on a site of In next to a vacancy of In", "symbol": "Hf_In–v_In(-2)", "charge": -2, "series": ["Core-level shifts of Hf in crystalline InGaZnO₄, with Ga and Zn ordered in rows", "Core-level shifts of the host's atoms around a guest on a site of In next to a vacancy of In in crystalline InGaZnO₄, with Ga and Zn ordered in rows"], "method": "Every value is calculated by DFT, and not measured, in the plane-wave PAW program VASP 6.6.1. The cell has 168 sites, on a lattice from r²SCAN in our DFT code, with one mean-value k-point, a cutoff of 410 eV, a finer grid for the density than usual and the PAW files Ga_d_GW, Hf_sv_GW, In_d, O and Zn. The start is the lowest state of this charge in an earlier search of many sites, shapes and spins, in r²SCAN and HSE06. Its relaxation is in the meta-GGA r²SCAN, as a closed shell. That state's bonds, charges and core levels are used to choose at most three atoms, within 5.5 Å of the defect. On that structure, r²SCAN, the screened hybrid HSE06 and the GGA PBEsol give each one's binding energy as the difference of two total energies (ΔSCF), without and with a whole core hole. Its electron leaves the cell, the valence electrons relax, and the atoms and the other core electrons are held. The hole has no spin, and there is no spin–orbit coupling. Such an energy holds a constant of the PAW file, so only its shift is given, from a reference in the same supercell. Our own code aligns each cell with the perfect one by its far atoms' core levels, and takes out the potential of a charged defect's images, as Kumagai and Oba's point charges (Phys. Rev. B 89, 195205) in the crystal's calculated static permittivity. Bader charges are from critic2, with the smooth valence density summed in the whole density's basins, so they can differ from all-electron ones. The warm-ups start from neutral atoms' density, which in a charged cell draws a harmless warning from VASP's mixer (BRMIX).", "definitions": "A positive shift is to a higher binding energy. It's that between two peaks of one sample, with one Fermi level, in the limit of few defects. A defect that moves the Fermi level also moves all the peaks together, which isn't counted. A charged defect's own potential is counted, with no screening by free carriers or by a nearby defect of the other sign. The initial-state part is from the Kohn–Sham core level in the ground state, and the screening part is the rest, which is negative where the electrons screen the hole better than at the reference. The final state is the one that an SCF with a closed shell reached, and there are no satellites, widths or intensities. Few atoms lie beside a dilute defect, so a shift doesn't show that its peak could be seen. A small v is a vacancy.", "lab_check": "This method missed its lab check, whose mark was a mean miss of 25%. On 36 shifts of a host's atom with one or two known bonds changed, r²SCAN's mean miss was 0.63 eV, or 56% of the measured shifts' mean size (59% in HSE06 and 52% in PBEsol). Of the 34 that were measured at 0.3 eV or more, it gave 33 the right sign and 1 almost no shift, but it gave the smaller shift of Si–H in silicon the wrong sign. All are lines of O, C, Si, Ge or As, so no metal's line was checked, and none was measured at a lone defect in a bulk crystal. They are of the same bond at a surface, at an interface or in a film, where its strain, screening and charge differ. Our shift was too large in 13 of the 14 where our defect was charged (mostly O–H), and too small in 15 of the 22 where it was neutral. On 6 shifts between two forms of a guest, mostly in heavily doped or implanted samples, r²SCAN's mean miss was 2.55 eV (89%), with every sign right. Most of that miss is from two shifts in SiO₂ between forms of opposite charge, which it made about 2.5 times too large.", "known_error": "In our tests in r²SCAN, a cell about twice as large moved 35 shifts at 16 charged defects by a mean 0.02 eV (1.5% of their mean size) and at most 0.08, and 12 shifts at 6 neutral ones by a mean 0.04 eV (6%) and at most 0.15, at a deep defect in silicon. A cutoff of 600 eV with harder PAW files for the light elements moved 20 shifts by a mean 0.01 eV (0.7%). Like atoms' core levels in the perfect cells differ by up to 0.04 eV, and mostly by under 0.01, so a shift of under 0.1 eV means little. Searching 61 defects again, with three times the random moves, found a lower state at 7 of their 183 stable charges (4%).", "notes": ["In our tests on a few gas molecules, this PAW file for Hf, with its frozen core, made Hf 4f shifts from the HfO₂ molecule's line about 0.3 eV (19%) larger than all-electron ΔSCF's in PySCF."], "lines": [{"line": "Hf 4f", "atom": "Hf1", "which": "the defect's own Hf", "neighbours_in_r²SCAN": "6 O at 1.97 to 2.25 Å", "Bader_charge_in_r²SCAN_e": 2.63, "against": "the line of Hf_Ga(+1) in the same crystal", "shift_eV": {"r²SCAN": -0.91, "HSE06": -0.94, "PBEsol": -0.9}, "agreement_between_methods": "The three methods agree on the sign. They span 0.04 eV, or 4% of their mean size.", "parts_in_r²SCAN_eV": {"initial_state": -0.91, "screening": 0.0}, "alignment_and_images_included_in_r²SCAN_eV": -1.02, "reference_sites_in_r²SCAN": [{"neighbours": "5 O at 1.95 to 2.18 Å", "Bader_charge_e": 2.54}]}, {"line": "O 1s", "atom": "O2", "which": "the O whose bonds the defect changes most, or one of several such, which is on or near a site of its own, 2.0 Å from the nearest part of the defect", "neighbours_in_r²SCAN": "1 Zn at 1.92 Å, 1 Hf at 1.97 Å and 1 In at 2.13 Å", "Bader_charge_in_r²SCAN_e": -1.27, "against": "the line of O on the same kind of site in the perfect crystal", "shift_eV": {"r²SCAN": -0.95, "HSE06": -0.98, "PBEsol": -0.94}, "shift_from_the_mean_line_of_all_its_sites_eV": {"r²SCAN": -1.19, "HSE06": -1.22, "PBEsol": -1.17}, "agreement_between_methods": "The three methods agree on the sign. They span 0.04 eV, or 4% of their mean size.", "parts_in_r²SCAN_eV": {"initial_state": -1.17, "screening": 0.22}, "alignment_and_images_included_in_r²SCAN_eV": -0.68, "reference_sites_in_r²SCAN": [{"share": 0.25, "neighbours": "2 Ga at 1.88 to 2.15 Å and 2 Zn at 1.97 to 1.98 Å", "Bader_charge_e": -1.3, "shift_from_the_mean_eV": 0.07}, {"share": 0.25, "neighbours": "2 Ga at 1.89 to 1.90 Å and 2 Zn at 1.99 to 2.34 Å", "Bader_charge_e": -1.3, "shift_from_the_mean_eV": 0.27}, {"is_this_atom's": true, "share": 0.25, "neighbours": "1 Zn at 1.98 Å and 3 In at 2.15 to 2.17 Å", "Bader_charge_e": -1.28, "shift_from_the_mean_eV": -0.24}, {"share": 0.25, "neighbours": "1 Ga at 1.94 Å and 3 In at 2.21 to 2.23 Å", "Bader_charge_e": -1.3, "shift_from_the_mean_eV": -0.1}]}, {"line": "O 1s", "atom": "O8", "which": "of the O at and around the defect, the one with the largest initial-state shift, which is on or near a site of its own, 2.4 Å from the nearest part of the defect", "neighbours_in_r²SCAN": "1 Zn at 1.88 Å and 2 In at 2.06 Å", "Bader_charge_in_r²SCAN_e": -1.26, "against": "the line of O on the same kind of site in the perfect crystal", "shift_eV": {"r²SCAN": -1.56, "HSE06": -1.61, "PBEsol": -1.49}, "shift_from_the_mean_line_of_all_its_sites_eV": {"r²SCAN": -1.79, "HSE06": -1.85, "PBEsol": -1.73}, "agreement_between_methods": "The three methods agree on the sign. They span 0.12 eV, or 8% of their mean size.", "parts_in_r²SCAN_eV": {"initial_state": -1.69, "screening": 0.13}, "alignment_and_images_included_in_r²SCAN_eV": -0.64, "reference_sites_in_r²SCAN": [{"share": 0.25, "neighbours": "2 Ga at 1.88 to 2.15 Å and 2 Zn at 1.97 to 1.98 Å", "Bader_charge_e": -1.3, "shift_from_the_mean_eV": 0.07}, {"share": 0.25, "neighbours": "2 Ga at 1.89 to 1.90 Å and 2 Zn at 1.99 to 2.34 Å", "Bader_charge_e": -1.3, "shift_from_the_mean_eV": 0.27}, {"is_this_atom's": true, "share": 0.25, "neighbours": "1 Zn at 1.98 Å and 3 In at 2.15 to 2.17 Å", "Bader_charge_e": -1.28, "shift_from_the_mean_eV": -0.24}, {"share": 0.25, "neighbours": "1 Ga at 1.94 Å and 3 In at 2.21 to 2.23 Å", "Bader_charge_e": -1.3, "shift_from_the_mean_eV": -0.1}]}], "structure_in_r²SCAN": {"shape": "One Hf lies on a 6-fold site of In, with 6 O at 1.97 to 2.25 Å. A 6-fold site of In is empty, 3.20 Å from the Hf. The empty site of In is of kind 2 of 2, which has 6 O at 2.15 to 2.21 Å in the perfect crystal. The site of In that holds Hf is of kind 1 of 2, which has 6 O at 2.17 to 2.23 Å in the perfect crystal.", "largest_force_eV_per_Å": 0.03, "triplet_above_the_closed_shell_at_this_structure_and_k_point_eV": 2.6, "nearest_and_most_shifted_atoms": {"columns": "atom, x, y and z (Å from the defect's middle), Bader charge (e), and initial-state shift (eV; Hf 4f, In 3d and O 1s) from its own site in the perfect crystal, or for one of the defect's own atoms from its reference", "rows": ["Hf1 0.810 1.382 0.001 +2.63 -0.91", "O2 1.039 -0.236 1.104 -1.27 -1.17", "O3 -0.692 0.786 -1.199 -1.30 -1.00", "O4 2.477 0.609 -1.032 -1.33 -0.49", "O5 -0.736 2.373 1.047 -1.32 -0.46", "O6 0.902 3.344 -0.956 -1.32 -0.52", "O7 2.459 2.417 1.124 -1.34 -0.49", "O8 -2.656 -2.441 -1.103 -1.26 -1.69", "O9 1.067 -2.414 -1.204 -1.28 -1.36", "O10 -2.670 -0.323 1.216 -1.28 -1.38", "O11 -0.831 -3.535 1.223 -1.29 -1.46", "In12 0.779 -4.137 -0.001 +1.94 -0.83", "In13 -2.421 1.375 0.010 +1.95 -0.57", "In14 2.450 -1.386 0.007 +1.94 -0.67", "In15 -2.443 -4.174 -0.001 +1.93 -0.97", "In16 -4.052 -1.402 0.003 +1.93 -0.96"]}, "references": {"Hf_Ga(+1)": "One Hf lies on a 5-fold site of Ga, with 5 O at 1.95 to 2.18 Å."}, "primitive_cell_Å": ["6.6346 0.0248 0.0275", "-1.6479 2.8543 0.0000", "1.6985 0.9806 8.6074"], "supercell_matrix": [[-2, -3, 1], [0, 3, -1], [-1, -3, -1]], "nearest_image_Å": 13.2}, "run_times": ["r²SCAN relaxation in VASP, with core levels and a triplet's single point, 2 runs (167 to 168 atoms): 1,657 to 1,854 s each on 16 vCPUs (AMD EPYC, Intel Xeon).", "r²SCAN relaxation of the perfect cell in VASP, with core levels (168 atoms): 1,183 s on 16 vCPUs (AMD EPYC).", "r²SCAN single point in VASP, and its Bader charges in critic2, 3 runs (167 to 168 atoms): 544 to 2,267 s each on 16 vCPUs (AMD EPYC).", "r²SCAN single points without a core hole and with each, in VASP, from a semilocal warm-up, 3 runs (167 to 168 atoms): 1,651 to 3,106 s each on 16 vCPUs (AMD EPYC).", "HSE06 single point without a core hole, in VASP, from a semilocal warm-up, 3 runs (167 to 168 atoms): 2,836 to 3,777 s each on 16 vCPUs (AMD EPYC, Intel Xeon).", "HSE06 single point with a core hole, in VASP, from a semilocal warm-up, 8 runs (167 to 168 atoms): 2,747 to 4,007 s each on 16 vCPUs (AMD EPYC, Intel Xeon).", "PBEsol single points without a core hole and with each, in VASP, from a semilocal warm-up, 3 runs (167 to 168 atoms): 913 to 3,202 s each on 16 vCPUs (AMD EPYC, Intel Xeon).", "PBEsol single point without a core hole, in VASP, from a semilocal warm-up (168 atoms): 293 s on 16 vCPUs (AMD EPYC)."]}